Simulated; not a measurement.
{"material": "amorphous Ge₂₉Te₆₁Se₁₀", "family": "infrared chalcogenide glasses", "design": {"base": "Te", "second": "Ge", "second_percent": 29, "third": "Se", "third_percent": 10, "fourth": null, "fourth_percent": 0}, "nominal_atomic_percent": {"Ge": 29.0, "Se": 10.0, "Te": 61.0}, "method": "One cell of this glass, which learned potentials quenched from the melt and DFT then relaxed. One cell's values scatter about the glass's. The melts were cooled under a load, which was chosen to bring six trial glasses near their measured densities. So fast a quench leaves more disorder than a real glass has, and the composition may really crystallise or unmix. VASP then calculated the cells in r²SCAN+rVV10 at one k-point, without spin. A cell counts as relaxed if no force is over 0.15 eV/Å. A learned potential proposes how the ions follow a strain or a field, and directions in which it slides are pinned. That can leave one cell's modulus a fifth too high. The moduli are Voigt's averages, an upper bound. Neighbours are counted within 0.4 Å of the sum of their covalent radii but not across four-membered rings, and their means are over the atoms. The mean bond length averages each kind of bond's median. The formation energy is from the elements' crystals and molecules, whose runs had their own cutoff and k-meshes, with no correction. The electrons' responses are plain r²SCAN's. The spectrum is of independent electrons on a finer mesh, with the empty bands raised by HSE06's shift. Tauc's line is fitted where α is 100,000 to 400,000 per cm. The index is at 1550 nm, from that spectrum alone. The index leaves out the defects' absorption, below the Tauc gap or under 0.25 eV in r²SCAN. A nearly gapless cell's index can be a fifth from the others'.", "check_against_measurements": {"summary": "Against measurements on chalcogenide films and glasses, this method's mean error, and its root-mean-square error in a change, were: density 3% low and 4% (32 cases, and 1 with no value); Young's modulus 14% low and 20% (32 cases); index 7% high and 11% (18 cases); dielectric constant κ 4% high and 24% (8 cases, and 2 with no value); Tauc gap 22% low and 29% (27 cases). Over amorphous materials of all sorts, they were 1% high and 2% for 50 bond lengths, and 1% high and 13% for 53 coordination numbers. Between like materials the Tauc gap did no better than predicting no change. There were too few cases to judge dielectric constant κ. No formation energy or thermal conductivity was compared.", "properties": {"density": {"bar": "met", "least_change_taken_as_resolved": "10%"}, "Young's modulus": {"bar": "missed, with an error in a change of 20%, against a bar of 13% and 44% for predicting no change", "least_change_taken_as_resolved": "22%"}, "refractive index": {"bar": "missed, with an error in a change of 11%, against a bar of 3.5% and 22% for predicting no change", "least_change_taken_as_resolved": "13%"}, "mean bond length": {"bar": "missed, with an error in a change of 2.7% among films, against a bar of 2% and 22% for predicting no change", "least_change_taken_as_resolved": "4%"}, "mean coordination number": {"bar": "missed, with an error in a change of 13% (15% among films), against a bar of 10% and 69% for predicting no change", "least_change_taken_as_resolved": "17%"}}, "failed": {"Tauc gap, between like materials": "an error in a change of 29%, against a bar of 9% and 24% for predicting no change"}}, "atoms_in_the_cell": {"Ge": 29, "Se": 10, "Te": 61}, "density_g_per_cm3": 5.194, "youngs_modulus_gpa": 19.581, "mean_coordination": 2.6, "mean_bond_length_angstrom": 2.626, "formation_energy_ev_per_atom": 0.023, "refractive_index": 3.953, "tauc_gap_ev": 0.783, "bulk_modulus_gpa": 15.451, "shear_modulus_gpa": 7.597, "hse06_gap_between_levels_at_gamma_ev": 0.716, "failures": ["It gave no response to a field. The electrons didn't reach self-consistency."], "structure_from_the_learned_potential": {"cubic_cell_side_angstrom": 14.926, "positions_angstrom": {"Ge": [[8.841, 1.165, 10.213], [11.852, 6.837, 9.649], [7.807, 6.559, 2.385], [6.326, 1.039, 4.113], [12.915, 12.875, 7.231], [8.894, 14.394, 2.342], [5.935, 8.987, 0.705], [0.775, 5.337, 5.089], [8.044, 2.819, 3.549], [1.717, 10.576, 11.996], [3.003, 3.221, 13.836], [2.909, 10.725, 0.268], [10.608, 8.93, 3.411], [1.17, 10.693, 3.734], [3.743, 9.356, 6.287], [14.231, 8.875, 10.755], [6.707, 4.449, 7.391], [8.85, 0.085, 13.707], [4.005, 14.696, 7.679], [9.375, 10.36, 0.358], [8.518, 5.165, 9.07], [14.524, 3.968, 13.484], [3.347, 3.329, 2.936], [6.02, 10.976, 9.143], [8.966, 12.02, 11.355], [11.093, 13.927, 13.332], [10.354, 13.065, 9.622], [0.32, 13.263, 14.476], [6.395, 2.841, 12.371]], "Se": [[11.759, 11.399, 8.703], [1.241, 8.049, 11.763], [0.93, 2.236, 14.406], [7.335, 14.69, 0.578], [1.362, 14.017, 1.553], [12.478, 11.887, 5.084], [14.59, 11.208, 10.741], [7.612, 13.938, 11.959], [7.165, 4.303, 1.89], [7.465, 13.874, 4.136]], "Te": [[4.112, 12.614, 13.82], [8.534, 10.542, 3.226], [13.962, 7.726, 8.42], [10.926, 11.353, 12.964], [13.164, 5.834, 5.516], [2.23, 14.113, 5.824], [8.857, 3.624, 5.867], [5.984, 5.416, 12.584], [0.107, 4.145, 10.934], [4.931, 11.806, 5.895], [13.419, 5.544, 1.749], [14.692, 12.893, 3.273], [0.81, 12.818, 7.885], [11.955, 9.409, 5.591], [12.469, 3.275, 4.865], [7.505, 9.926, 11.044], [8.935, 2.627, 13.081], [3.741, 8.381, 14.388], [0.332, 0.497, 9.319], [9.799, 6.542, 4.033], [11.754, 14.85, 10.985], [9.84, 7.228, 8.099], [8.081, 7.618, 14.905], [10.528, 12.382, 2.083], [12.014, 8.097, 11.922], [0.357, 10.629, 14.526], [5.408, 7.098, 9.242], [6.313, 2.321, 9.839], [10.367, 3.21, 8.789], [4.699, 4.767, 4.652], [12.944, 14.431, 0.136], [11.882, 0.404, 7.246], [1.138, 10.138, 6.309], [6.057, 1.145, 6.725], [0.012, 6.328, 14.543], [0.018, 8.557, 2.75], [12.242, 2.913, 14.28], [4.127, 0.8, 2.786], [0.877, 3.087, 3.731], [6.419, 11.521, 0.483], [2.958, 1.454, 9.477], [3.597, 11.103, 2.8], [4.721, 1.294, 13.567], [3.681, 4.825, 0.824], [14.216, 1.884, 6.87], [8.794, 14.315, 8.029], [3.602, 3.486, 6.895], [11.122, 5.264, 0.247], [6.549, 7.108, 6.708], [1.645, 5.314, 7.548], [3.874, 9.421, 9.096], [5.924, 8.195, 3.242], [11.753, 9.112, 1.11], [8.612, 5.765, 11.683], [2.832, 4.695, 11.686], [2.161, 7.085, 3.704], [4.701, 13.184, 9.712], [11.864, 4.444, 10.79], [10.221, 1.662, 2.597], [7.276, 10.754, 6.9], [1.744, 13.886, 12.464]]}}, "structure_relaxed_by_dft": {"cubic_cell_side_angstrom": 15.058, "positions_angstrom": {"Ge": [[8.845, 1.206, 10.268], [12.024, 6.652, 9.863], [7.994, 6.579, 2.426], [6.312, 1.069, 4.201], [13.082, 13.003, 7.286], [8.917, 14.544, 2.422], [6.066, 9.045, 0.758], [0.796, 5.439, 4.982], [8.063, 2.851, 3.653], [1.833, 10.655, 11.932], [3.086, 3.096, 13.941], [2.992, 10.758, 0.227], [10.831, 9.064, 3.379], [1.195, 10.789, 3.715], [3.747, 9.517, 6.312], [14.45, 8.842, 10.808], [6.601, 4.468, 7.391], [8.971, 15.031, 13.863], [3.942, 14.895, 7.736], [9.471, 10.548, 0.402], [8.498, 5.061, 9.005], [14.72, 3.865, 13.803], [3.321, 3.341, 2.903], [5.932, 11.214, 9.158], [9.012, 12.143, 11.364], [11.235, 13.987, 13.434], [10.416, 13.266, 9.681], [0.399, 13.298, 14.543], [6.546, 2.738, 12.566]], "Se": [[11.815, 11.58, 8.719], [1.389, 8.128, 11.8], [1.059, 2.084, 14.602], [7.42, 14.93, 0.623], [1.436, 14.042, 1.509], [12.63, 12.026, 5.121], [14.763, 11.205, 10.728], [7.639, 13.956, 12.176], [7.35, 4.332, 1.902], [7.419, 14.008, 4.165]], "Te": [[4.183, 12.683, 13.961], [8.689, 10.618, 3.284], [14.052, 7.656, 8.52], [10.952, 11.432, 13.01], [13.323, 6.058, 5.388], [2.114, 14.278, 5.899], [8.813, 3.985, 5.819], [6.157, 5.229, 13.19], [0.219, 4.086, 11.236], [4.846, 12.007, 5.873], [13.021, 5.821, 1.692], [14.854, 13.0, 3.236], [0.792, 12.873, 8.002], [12.134, 9.525, 5.619], [12.695, 3.409, 5.066], [7.527, 10.055, 10.919], [9.084, 2.498, 13.207], [3.902, 8.393, 14.521], [0.344, 0.443, 9.494], [10.126, 6.597, 3.937], [11.863, 14.981, 11.109], [9.949, 7.228, 8.432], [8.254, 7.704, 0.042], [10.595, 12.543, 2.101], [12.29, 8.028, 12.057], [0.465, 10.656, 14.498], [5.523, 7.472, 9.658], [6.398, 2.508, 9.994], [10.414, 3.156, 8.827], [4.617, 4.824, 4.635], [13.107, 14.393, 0.125], [12.154, 0.44, 7.376], [1.097, 10.205, 6.292], [6.026, 1.198, 6.823], [15.042, 6.22, 14.926], [0.13, 8.649, 2.641], [12.439, 2.788, 14.539], [4.121, 0.815, 2.83], [0.784, 3.193, 3.599], [6.425, 11.607, 0.65], [2.889, 1.532, 9.539], [3.647, 11.196, 2.777], [4.796, 1.161, 13.646], [3.794, 4.76, 0.739], [14.345, 2.143, 7.204], [8.828, 14.512, 8.086], [3.488, 3.471, 6.844], [11.109, 5.178, 14.892], [6.465, 7.211, 7.082], [1.573, 5.361, 7.489], [3.75, 9.69, 9.109], [6.122, 8.25, 3.311], [11.988, 9.543, 1.111], [8.128, 6.171, 11.368], [2.86, 4.738, 11.917], [2.257, 7.164, 3.641], [4.732, 13.475, 9.8], [11.94, 4.215, 10.873], [10.267, 1.642, 2.877], [7.188, 10.977, 6.9], [1.858, 13.932, 12.543]]}}, "run_times": ["melt and quench on a learned NEP in LAMMPS, and an anneal on PET-MAD-S 1.6, 6 runs (100 atoms): 1,064 to 1,222 s each on 4 vCPUs (AMD EPYC).", "r²SCAN+rVV10 relaxation in VASP, 6 runs (100 atoms): 742 to 3,798 s each on 16 vCPUs (AMD EPYC, Intel Xeon).", "r²SCAN response to a field in VASP, 2 runs (100 atoms): 2,507 to 3,152 s each on 16 vCPUs (AMD EPYC, Intel Xeon).", "r²SCAN+rVV10 force constants in VASP, 2 runs (100 atoms): 633 to 1,045 s each on 16 vCPUs (Intel Xeon).", "r²SCAN+rVV10 elastic constants in VASP, 6 runs (100 atoms): 804 to 1,500 s each on 16 vCPUs (AMD EPYC, Intel Xeon).", "HSE06 levels in VASP, 4 runs (100 atoms): 261 to 283 s each on 16 vCPUs (AMD EPYC, Intel Xeon).", "r²SCAN optical spectrum in VASP, 4 runs (100 atoms): 450 to 859 s each on 16 vCPUs (AMD EPYC, Intel Xeon).", "r²SCAN response to a field in VASP, with no result, 2 runs: 112 to 7,252 s each on 16 vCPUs (AMD EPYC, Intel Xeon)."]}